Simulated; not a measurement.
{"formula": "YIrGe2", "space_group": "Immm", "property": "Seebeck coefficient against doping and temperature", "of": {"carriers": "holes"}, "method": {"name": "Boltzmann equation at a constant relaxation time, on r²SCAN's bands with spin–orbit coupling", "program": "The DFT code and BoltzTraP2 26.3.1", "known_error": "In our tests on six undoped semimetals at 300 K, it had the wrong sign in four, and missed the measured coefficients by 9 to 177 μV/K. In later tests with the DFT code on ScAs and WSi₂, whose bands overlap by over 1 eV, it had the right signs, and missed their small coefficients by up to 7 μV/K. Our only test on a doped crystal whose bands overlap by over 0.1 eV in r²SCAN was Cu₃SbSe₄, which is really a semiconductor, and there it missed measured coefficients by up to 340 μV/K. Our checks add no k-points between the lines that a note describes, so a value can occasionally be off by several times what they show, above all where many bands cross near an edge, as in a supercell."}, "notes": ["Each mass is that of one parabolic band with as many holes and the same conductivity or Seebeck coefficient. Those are of the holes alone, and count the undoped crystal's own among them. The Seebeck mass is null where no such band was found.", "The values without an axis are for grains of all orientations side by side.", "While one sign of carrier conducts, the coefficient depends on how the relaxation time changes with energy, and not on its length. The second set of values has scattering in proportion to the density of states, which in doped crystals missed measurements by more, nearly always falling short, and sometimes had the wrong sign. Among undoped semimetals it had the measured sign in CoSi, NbP, NbAs, TaAs and ScAs, but on r²SCAN's bands not in Fe₂VAl.", "Doping only moves the Fermi level in the static crystal's bands, which is crude at 10²¹ per cm³. Phonon drag and polarons are left out, and whether the crystal can be so doped or so heated isn't calculated."], "caution": "Some of these results are doubtful; see the notes after them.", "values": {"net_doping_per_cm3": [1e+18, 1e+19, 1e+20, 1e+21], "seebeck_coefficient_microvolt_per_K": {"300 K": [-5, -5, -5, -8], "600 K": [-9, -9, -9, -10], "900 K": [-11, -11, -11, -10]}, "seebeck_coefficient_with_scattering_by_density_of_states_microvolt_per_K": {"300 K": [-9, -9, -10, -20], "600 K": [-15, -15, -15, -19], "900 K": [-16, -16, -16, -16]}, "seebeck_coefficient_by_axis_microvolt_per_K": {"a": {"300 K": [-1, -1, -1, -3], "600 K": [-2, -2, -2, -4], "900 K": [-1, -1, -2, -2]}, "b": {"300 K": [-11, -11, -12, -22], "600 K": [-34, -34, -34, -34], "900 K": [-41, -41, -41, -35]}, "c": {"300 K": [-13, -13, -14, -16], "600 K": [-16, -16, -17, -19], "900 K": [-19, -19, -19, -21]}}, "conductivity_over_relaxation_time_1e18_per_ohm_m_s": {"300 K": [190, 190, 190, 180], "600 K": [180, 180, 180, 180], "900 K": [180, 180, 180, 180]}, "conductivity_over_relaxation_time_by_axis_1e18_per_ohm_m_s": {"a": {"300 K": [380, 380, 380, 370], "600 K": [370, 370, 370, 370], "900 K": [370, 370, 370, 370]}, "b": {"300 K": [81, 81, 81, 72], "600 K": [83, 83, 82, 72], "900 K": [86, 86, 85, 77]}, "c": {"300 K": [100, 100, 99, 88], "600 K": [98, 98, 97, 90], "900 K": [96, 96, 96, 91]}}, "undoped_seebeck_coefficient_microvolt_per_K": {"300 K": -5, "600 K": -9, "900 K": -11}, "undoped_seebeck_coefficient_with_scattering_by_density_of_states_microvolt_per_K": {"300 K": -9, "600 K": -15, "900 K": -16}, "undoped_seebeck_coefficient_by_axis_microvolt_per_K": {"a": {"300 K": -1, "600 K": -2, "900 K": -1}, "b": {"300 K": -11, "600 K": -34, "900 K": -41}, "c": {"300 K": -13, "600 K": -16, "900 K": -19}}, "undoped_conductivity_over_relaxation_time_1e18_per_ohm_m_s": {"300 K": 190, "600 K": 180, "900 K": 180}, "undoped_conductivity_over_relaxation_time_by_axis_1e18_per_ohm_m_s": {"a": {"300 K": 380, "600 K": 370, "900 K": 370}, "b": {"300 K": 81, "600 K": 83, "900 K": 86}, "c": {"300 K": 100, "600 K": 98, "900 K": 96}}, "undoped_carriers_of_each_sign_per_cm3": {"300 K": 4.3e+21, "600 K": 4.2e+21, "900 K": 4.3e+21}, "fermi_level_below_the_valence_band_top_eV": {"300 K": [1.15, 1.15, 1.16, 1.21], "600 K": [1.15, 1.15, 1.16, 1.21], "900 K": [1.15, 1.15, 1.15, 1.21]}, "conductivity_mass_in_electron_masses": {"300 K": [1.0, 1.0, 1.0, 1.2], "600 K": [1.0, 1.0, 1.1, 1.2], "900 K": [1.1, 1.1, 1.1, 1.2]}, "seebeck_mass_in_electron_masses": {"300 K": [null, null, null, null], "600 K": [null, null, null, null], "900 K": [0.27, 0.27, 0.27, 0.23]}, "overlap_of_these_bands_eV": 2.01}, "structure": {"cell": {"a": 4.267, "b": 8.836, "c": 16.075}, "sites": [["Y", "4g", 0, 0.2396, 0], ["Y", "4i", 0, 0, 0.2058], ["Ir", "8l", 0, 0.2485, 0.3546], ["Ge", "4i", 0, 0, 0.4224], ["Ge", "4j", 0.5, 0, 0.0767], ["Ge", "8l", 0, 0.346, 0.201]], "relaxed_in": "r²SCAN", "starting_structure": "a calculated one from the Materials Project"}, "ground_state": {"method": "r²SCAN", "program": "dft", "energy_above_hull_meV_per_atom": 0, "magnetic_order": "none"}, "notes_on_the_results": {"notes": ["The undoped crystal's own electrons and holes change the coefficient by 10 μV/K or more up to 10²¹ per cm³ at 300 K, up to 10²¹ at 600 K and up to 10²¹ at 900 K, and the second set's often at heavier doping and lower temperature too. Those values, of which some even have their sign reversed, hang on the overlap, and on giving electrons and holes the same relaxation time. HSE06 gives these bands no gap.", "The bands have an overlap of 2.01 eV, against an overlap of 2.00 eV without spin–orbit coupling. A narrow gap or an overlap can change much with the method, and these results with it.", "Within 0.3 eV of their top, the valence bands have maxima at the zone-boundary point k = (0, 0, 1) (one valley). Here k is in the reciprocal axes of the conventional cell. Valleys with a barrier of under 15 meV between them count as one. Where two bands cross, the interpolation can make the crossing look like a valley.", "The sums count the calculated bands' states within 1.2 eV of the band edges, with BoltzTraP2's limit on the Fermi function's argument (fd._FD_XMAX) set to 60. For the second set, our script finds the mean squared velocity at each energy in bins of 0.005 meV, on up to eight randomly shifted k-meshes.", "BoltzTraP2 interpolated the bands from 1,918 k-points that symmetry leaves distinct, and misses further points in and around the overlap by about 1 meV. The crystal's lattice planes lie up to 8.0 Å apart, so each k-point near a band edge was put on a line of 12 across the zone, at right angles to those planes. As a check, the sums were repeated with lines of half as many, and with a Fourier series that is smoother from one line to the next, and on a coarser mesh of the interpolated bands, each time with other random shifts. That changes the given tables of Seebeck coefficients and conductivities by 5% or less, with a coefficient's size taken as at least 86 μV/K and at most 500.", "If the real crystal has a gap, even HSE06 may leave it too narrow or closed, since the structure was relaxed without one, which can move the bonds that set it.", "The undoped values hang on the overlap, and the coefficient above all on the assumption that electrons and holes have the same relaxation time.", "No doping that was calculated gives the coefficient the carriers' own sign, so they have no power factor."]}, "run_times": {"this_property": ["r²SCAN+SOC single point with band energies, 7 runs (16 atoms, 192 k-points): from 47 s (bands at 30 k-points) to 2.0 min (bands at 131 k-points) on 16 vCPUs (AMD EPYC), summing to 10 min.", "r²SCAN+SOC single point with band energies, 7 runs (16 atoms, 192 k-points): from 1.7 min to 6.7 min (both of those: bands at 172 k-points) on 16 vCPUs (Intel Xeon), summing to 24 min.", "BoltzTraP2, band interpolation and Boltzmann transport, 4 runs (16 atoms, 20 bands): from 35 s to 1.9 min (both of those: 1,918 irreducible k-points) on 4 vCPUs (AMD EPYC), summing to 4.9 min.", "BoltzTraP2, band interpolation and search for valleys (16 atoms, 20 bands, 718 irreducible k-points): 13 s on 4 vCPUs (AMD EPYC).", "Together these used 9.5 vCPU-hours."]}}